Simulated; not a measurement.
{"formula": "Ti2VIr", "space_group": "P4_2/mmc", "property": "magnetic ground state among collinear orders", "method": {"name": "r²SCAN", "program": "dft", "known_error": "On metals with no moment on V to Ni or in an f shell in our tests, it told rightly whether a magnet has a net moment or is an antiferromagnet in 4 of 7, gave moments to 7 of 18 that have no magnetic order, and made weak magnets' moments several times too large. Its competing phases and elements may have used any of our builds. Put on one zero, their energies agreed within 0.13 meV per atom in nine of ten, but about one magnetic run in fifty ended in another state."}, "notes": ["The moments are spins alone, and a site's is that within a sphere whose radius is about 0.4 of its atom's shortest bond.", "The values with spin–orbit coupling rest on a further run, with no atom moved and the spins started along c. All the others leave it out."], "caution": "Some of these results are doubtful; see the notes after them.", "values": {"magnetic_order": "antiferromagnetic", "kind_of_order_is_decided_in_this_method": false, "net_moment_μB_per_formula_unit": 0.0, "site_moments_μB": {"Ti": [0.29, -0.29]}, "with_spin_orbit": {"sizes_of_spin_moments_μB": {"Ti": 0.28}}, "without_it_on_the_same_k_points": {"sizes_of_spin_moments_μB": {"Ti": 0.29}}, "list_of_orders": [{"order": "the ground state's order (spins opposed in none of the Ti–Ti pairs at 2.46 Å and all at 2.99 Å)", "energy_meV_per_magnetic_atom": -2.3}, {"order": "parallel spins", "energy_meV_per_magnetic_atom": 0}, {"order": "spins opposed in none of the Ti–Ti pairs at 2.46 Å and half at 2.99 Å", "energy_meV_per_magnetic_atom": 0.1}, {"order": "spins opposed in all of the Ti–Ti pairs at 2.46 Å and all at 2.99 Å (0.2 μB on Ti)", "energy_meV_per_magnetic_atom": 6.0}]}, "structure": {"cell": {"a": 4.962, "c": 4.824}, "sites": [["Ti", "4j", 0.2521, 0, 0], ["V", "2f", 0.5, 0.5, 0.25], ["Ir", "2c", 0, 0.5, 0]], "relaxed_in": "r²SCAN", "starting_structure": "a calculated one from the Open Quantum Materials Database"}, "ground_state": {"method": "r²SCAN", "program": "dft", "energy_above_hull_meV_per_atom": 78}, "notes_on_the_results": {"notes": ["By their coarse meshes of k-points, the list's energies can be several meV off.", "The crystal lies 78 meV per atom above another structure of this formula, one from the Materials Project in space group Fm-3m.", "The magnetic order is undecided, since the lowest states are too close to rank with confidence. One of them has a net moment of 0.7 μB per formula unit, and the values are for another. Spins are parallel out to 2.50 Å, and opposed in all of the Ti–Ti pairs at 2.99 Å. The spins form alternating (001) layers, 2.4 Å apart. DFT often gives a metal weak moments that the real one lacks, so this one's may not be real.", "This is the lowest state found from 12 collinear starts. The list's distances and energies, per Ti, are from rougher runs with fewer k-points, on the structure relaxed from parallel spins. With the full k-points, and relaxed only where that promised a gain, this state lies 2.0 meV per Ti below parallel spins. Relaxing this order promised next to no gain, so its structure is the one to which the parallel start relaxed. The list leaves out the state without moments, which lies at +9.0."]}}